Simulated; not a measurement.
{"formula": "CsCu3MnSe4", "space_group": "P2_1/m", "property": "magnetic ground state among collinear orders", "method": {"name": "r²SCAN", "program": "dft", "known_error": "On metals of V to Ni other than oxides and halides in our tests, it told rightly whether a magnet has a net moment or is an antiferromagnet in 82 of 96, made strong magnets' net moments 14% too large on average, and gave moments to 13 of 22 that have no magnetic order. Its competing phases and elements may have used any of our builds. Put on one zero, their energies agreed within 0.13 meV per atom in nine of ten, but about one magnetic run in fifty ended in another state."}, "notes": ["The moments are spins alone, and a site's is that within a sphere whose radius is about 0.4 of its atom's shortest bond.", "A label such as Cu1 counts that element's sites, in the structure's order.", "The polarisation is averaged over about 0.1 eV.", "In our tests r²SCAN made most magnetic metals' net moments too large, a few by over half. A weak moment can be several times too large, and even a large one may not be real."], "caution": "Some of these results are doubtful; see the notes after them.", "values": {"magnetic_order": "ferromagnetic", "kind_of_order_is_decided_in_this_method": true, "net_moment_μB_per_formula_unit": 3.0, "magnetisation_T": 0.16, "site_moments_μB": {"Cu1": -0.15, "Cu2": -0.14, "Mn": 3.61, "Se1": -0.08, "Se2": -0.1, "Se3": -0.11}, "spin_polarisation_at_fermi_level_percent": 95, "whole_band_gap_of_the_insulating_spin_eV": 1.93, "list_of_orders": [{"order": "parallel spins", "energy_meV_per_magnetic_atom": 0}, {"order": "spins opposed in none of the Mn–Mn pairs at 5.77 Å, none at 6.33 Å and all at 6.94 Å", "energy_meV_per_magnetic_atom": 9.3}, {"order": "spins opposed in none of the Mn–Mn pairs at 5.77 Å, 1/4 at 6.33 Å and 1/4 at 6.94 Å", "energy_meV_per_magnetic_atom": 41}, {"order": "spins opposed in all of the Mn–Mn pairs at 5.77 Å, all at 6.33 Å and none at 6.94 Å", "energy_meV_per_magnetic_atom": 76}]}, "structure": {"cell": {"a": 5.774, "b": 7.648, "c": 10.416, "beta": 106.49}, "sites": [["Cs", "2e", 0.1879, 0.25, 0.382], ["Cu", "2e", 0.1454, 0.25, 0.7963], ["Cu", "4f", 0.2789, 0.0088, 0.9979], ["Mn", "2e", 0.649, 0.25, 0.7901], ["Se", "2e", 0.8049, 0.25, 0.6049], ["Se", "2e", 0.9887, 0.25, 0.0011], ["Se", "4f", 0.4002, 0.5063, 0.7944]], "relaxed_in": "r²SCAN", "starting_structure": "a calculated one from the Open Quantum Materials Database"}, "ground_state": {"method": "r²SCAN", "program": "dft", "energy_above_hull_meV_per_atom": 28}, "notes_on_the_results": {"notes": ["By their coarse meshes of k-points, the list's energies can be several meV off.", "This is the lowest state found from 11 collinear starts. The list's distances and energies, per Mn, are from rougher runs with fewer k-points, on the structure relaxed from parallel spins. With the full k-points, and relaxed only where that promised a gain, the best other state lies 9.3 meV per Mn higher. The list leaves out further states, from +83 up.", "It is a half-metal, with its gap in the minority spin. The polarisation's average reaches an edge of that gap, so the polarisation isn't a half-metal's 100% in the other spin, and the crystal may only be near one."]}}